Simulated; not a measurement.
{"formula": "C18H12BrN5O", "space_group": "P-1", "property": "electric field gradients and quadrupole couplings", "method": {"name": "r²SCAN+rVV10", "program": "dft", "known_error": "In our tests on 74 crystals, 83 quadrupole couplings of various elements lay typically 10% from the measured ones, and within 25% four times in five, though small ones can be far off."}, "notes": ["The gradients are for atoms at rest. Vzz is the tensor's principal value of largest size. A coupling is the size of eQVzz/h, for the isotope's tabulated quadrupole moment Q (Stone, IAEA, INDC(NDS)-0833, 2021). A site's number counts its element's sites in the structure's order.", "Our tests had no ²H, and no ¹⁴N in a molecule. Where water or a CH₃, NH₃ or NH₄ group turns, a measured coupling is an average, and can be far smaller.", "The remaining notes are on the crystal's structure and ground state.", "In a crystal of molecules, the gap in r²SCAN+rVV10 was typically 35 to 45% narrower than by G₀W₀ in our tests."], "caution": "Some of these results are doubtful; see the notes after them.", "values": {"sites": {"C1": {"Vzz_1e21_V_per_m2": -1.75, "asymmetry": 0.07}, "C2": {"Vzz_1e21_V_per_m2": 1.88, "asymmetry": 0.95}, "C3": {"Vzz_1e21_V_per_m2": 1.6, "asymmetry": 0.96}, "C4": {"Vzz_1e21_V_per_m2": 2.16, "asymmetry": 0.54}, "C5": {"Vzz_1e21_V_per_m2": 4.95, "asymmetry": 0.12}, "C6": {"Vzz_1e21_V_per_m2": -3.05, "asymmetry": 0.6}, "C7": {"Vzz_1e21_V_per_m2": 3.02, "asymmetry": 0.16}, "C8": {"Vzz_1e21_V_per_m2": 1.0, "asymmetry": 0.3}, "C9": {"Vzz_1e21_V_per_m2": -3.59, "asymmetry": 0.01}, "C10": {"Vzz_1e21_V_per_m2": 3.48, "asymmetry": 0.07}, "C11": {"Vzz_1e21_V_per_m2": 2.64, "asymmetry": 0.32}, "C12": {"Vzz_1e21_V_per_m2": 2.93, "asymmetry": 0.1}, "C13": {"Vzz_1e21_V_per_m2": 2.99, "asymmetry": 0.1}, "C14": {"Vzz_1e21_V_per_m2": 2.82, "asymmetry": 0.3}, "C15": {"Vzz_1e21_V_per_m2": 2.16, "asymmetry": 0.43}, "C16": {"Vzz_1e21_V_per_m2": 2.49, "asymmetry": 0.28}, "C17": {"Vzz_1e21_V_per_m2": -3.73, "asymmetry": 0.41}, "C18": {"Vzz_1e21_V_per_m2": 3.19, "asymmetry": 0.09}, "H1": {"Vzz_1e21_V_per_m2": 2.65, "asymmetry": 0.03, "isotope": "2H", "quadrupole_coupling_size_MHz": 0.183, "highest_NQR_line_MHz": 0.139}, "H2": {"Vzz_1e21_V_per_m2": 2.61, "asymmetry": 0.05, "isotope": "2H", "quadrupole_coupling_size_MHz": 0.18, "highest_NQR_line_MHz": 0.137}, "H3": {"Vzz_1e21_V_per_m2": 2.87, "asymmetry": 0.03, "isotope": "2H", "quadrupole_coupling_size_MHz": 0.198, "highest_NQR_line_MHz": 0.15}, "H4": {"Vzz_1e21_V_per_m2": 2.79, "asymmetry": 0.07, "isotope": "2H", "quadrupole_coupling_size_MHz": 0.193, "highest_NQR_line_MHz": 0.148}, "H5": {"Vzz_1e21_V_per_m2": 2.86, "asymmetry": 0.07, "isotope": "2H", "quadrupole_coupling_size_MHz": 0.198, "highest_NQR_line_MHz": 0.151}, "H6": {"Vzz_1e21_V_per_m2": 2.86, "asymmetry": 0.05, "isotope": "2H", "quadrupole_coupling_size_MHz": 0.198, "highest_NQR_line_MHz": 0.151}, "H7": {"Vzz_1e21_V_per_m2": 2.85, "asymmetry": 0.06, "isotope": "2H", "quadrupole_coupling_size_MHz": 0.197, "highest_NQR_line_MHz": 0.151}, "H8": {"Vzz_1e21_V_per_m2": 2.63, "asymmetry": 0.05, "isotope": "2H", "quadrupole_coupling_size_MHz": 0.182, "highest_NQR_line_MHz": 0.139}, "H9": {"Vzz_1e21_V_per_m2": 2.96, "asymmetry": 0.07, "isotope": "2H", "quadrupole_coupling_size_MHz": 0.205, "highest_NQR_line_MHz": 0.157}, "H10": {"Vzz_1e21_V_per_m2": 2.77, "asymmetry": 0.06, "isotope": "2H", "quadrupole_coupling_size_MHz": 0.192, "highest_NQR_line_MHz": 0.147}, "H11": {"Vzz_1e21_V_per_m2": 2.87, "asymmetry": 0.07, "isotope": "2H", "quadrupole_coupling_size_MHz": 0.198, "highest_NQR_line_MHz": 0.152}, "H12": {"Vzz_1e21_V_per_m2": 2.89, "asymmetry": 0.06, "isotope": "2H", "quadrupole_coupling_size_MHz": 0.2, "highest_NQR_line_MHz": 0.153}, "O": {"Vzz_1e21_V_per_m2": -17.6, "asymmetry": 0.26, "isotope": "17O", "quadrupole_coupling_size_MHz": 10.9, "highest_NQR_line_MHz": 3.23}, "N1": {"Vzz_1e21_V_per_m2": -9.22, "asymmetry": 0.34, "isotope": "14N", "quadrupole_coupling_size_MHz": 4.56, "highest_NQR_line_MHz": 3.81}, "N2": {"Vzz_1e21_V_per_m2": -9.69, "asymmetry": 0.38, "isotope": "14N", "quadrupole_coupling_size_MHz": 4.79, "highest_NQR_line_MHz": 4.05}, "N3": {"Vzz_1e21_V_per_m2": -4.78, "asymmetry": 0.72, "isotope": "14N", "quadrupole_coupling_size_MHz": 2.36, "highest_NQR_line_MHz": 2.2}, "N4": {"Vzz_1e21_V_per_m2": -8.94, "asymmetry": 0.77, "isotope": "14N", "quadrupole_coupling_size_MHz": 4.42, "highest_NQR_line_MHz": 4.17}, "N5": {"Vzz_1e21_V_per_m2": -8.25, "asymmetry": 0.03, "isotope": "14N", "quadrupole_coupling_size_MHz": 4.08, "highest_NQR_line_MHz": 3.09}, "Br": {"Vzz_1e21_V_per_m2": 73.0, "asymmetry": 0.14, "Vzz_axis": "towards a neighbouring C", "isotope": "79Br", "quadrupole_coupling_size_MHz": 545, "highest_NQR_line_MHz": 273}}}, "structure": {"cell": {"a": 6.706, "b": 7.824, "c": 15.128, "alpha": 87.2, "beta": 84.18, "gamma": 77.11}, "sites": [["C", "2i", 0.0344, 0.4647, 0.2014], ["C", "2i", 0.0506, 0.693, 0.7728], ["C", "2i", 0.0824, 0.1406, 0.1806], ["C", "2i", 0.1611, 0.1793, 0.0862], ["C", "2i", 0.1794, 0.9814, 0.3241], ["C", "2i", 0.1986, 0.3437, 0.0596], ["C", "2i", 0.2109, 0.0486, 0.0233], ["C", "2i", 0.2583, 0.0558, 0.2363], ["C", "2i", 0.2639, 0.6652, 0.7928], ["C", "2i", 0.2534, 0.8343, 0.4688], ["C", "2i", 0.284, 0.3792, 0.9752], ["C", "2i", 0.293, 0.0821, 0.9378], ["C", "2i", 0.3306, 0.2468, 0.9139], ["C", "2i", 0.3231, 0.233, 0.5774], ["C", "2i", 0.3297, 0.8882, 0.385], ["C", "2i", 0.3854, 0.7498, 0.5294], ["C", "2i", 0.4042, 0.2828, 0.4946], ["C", "2i", 0.4578, 0.146, 0.6372], ["H", "2i", -0.0141, 0.0456, 0.1796], ["H", "2i", 0.0509, 0.7146, 0.7009], ["H", "2i", 0.089, 0.8604, 0.486], ["H", "2i", 0.1872, 0.9186, 0.0421], ["H", "2i", 0.1593, 0.2585, 0.5955], ["H", "2i", 0.314, 0.5078, 0.9588], ["H", "2i", 0.3319, -0.0227, 0.8905], ["H", "2i", 0.3529, 0.1484, 0.2481], ["H", "2i", 0.3272, 0.7098, 0.5946], ["H", "2i", 0.3584, 0.9484, 0.1991], ["H", "2i", 0.3971, 0.2741, 0.8478], ["H", "2i", 0.3927, 0.1045, 0.701], ["O", "2i", -0.0053, 1.0002, 0.3443], ["N", "2i", 0.0176, 0.6104, 0.2442], ["N", "2i", 0.1212, 0.71, 0.1898], ["N", "2i", 0.1445, 0.4755, 0.1231], ["N", "2i", 0.1982, 0.6311, 0.1168], ["N", "2i", 0.432, 0.6491, 0.8087], ["Br", "2i", 0.2259, 0.4005, 0.4105]], "relaxed_in": "r²SCAN+rVV10", "starting_structure": "a measured one from the Crystallography Open Database"}, "ground_state": {"method": "r²SCAN+rVV10", "program": "dft", "energy_above_hull_meV_per_atom": 323, "magnetic_order": "none"}, "notes_on_the_results": {"notes": ["By Löwdin's projections, Br's p orbital along the axis of Vzz holds 1.20 electrons, and the two across it 1.94 each on average. These counts move charge from anions to cations, so they compare only between sites with like neighbours, and to about 0.03 electron. In our tests such counts followed large changes of a gradient, but not always those of about 10%.", "Where the asymmetry is near 1, Vzz's sign and axis say little."]}, "run_times": {"this_property": ["r²SCAN+rVV10 single point with electric field gradients (74 atoms, 60 k-points): 56 s on 16 vCPUs (Intel Xeon).", "r²SCAN+rVV10 single point (74 atoms, 60 k-points): 40 s on 16 vCPUs (AMD EPYC).", "Together these used 26 vCPU-minutes."]}}